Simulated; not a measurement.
{"formula": "Na2TlBiCl6", "space_group": "R3", "property": "band gap", "method": {"name": "HSE06, without phonons or spin–orbit coupling, but for the values that name the coupling", "program": "dft", "known_error": "In our tests on ten halides of Tl or Pb, HSE06 without spin–orbit coupling missed the measured gap by 0.3 eV on average, either way."}, "notes": ["HSE06's band edges were sought on its k-mesh, at points where the ground state's bands lie at or near their edges, and where its own levels pointed to a narrower gap. So a place that symmetry doesn't fix is usually taken from those bands, and is only rough.", "The change that spin–orbit coupling makes to the gap is from HSE06 made self-consistent with it.", "In our tests on five halides of Tl or Pb, HSE06's gap with the coupling was 0.4 to 1.0 eV narrower than the measured one.", "Coordinates of k are in the reciprocal axes of the conventional cell."], "structure": {"cell": {"a": 7.154, "c": 19.075}, "sites": [["Na", "3a", 0, 0, 0], ["Na", "3a", 0, 0, 0.4821], ["Tl", "3a", 0, 0, 0.2034], ["Bi", "3a", 0, 0, 0.6797], ["Cl", "9b", 0.0109, 0.3449, 0.749], ["Cl", "9b", 0.0202, 0.5981, 0.254]], "relaxed_in": "r²SCAN+rVV10", "starting_structure": "a calculated one from the Alexandria database"}, "values": {"band_gap_eV": 4.56, "gap_type": "indirect", "valence_top_at": "Γ", "conduction_bottom_at": "near k = (0.11, 0.33, 0.44)", "least_direct_gap_eV": 4.69, "least_direct_gap_at": "near k = (0.07, 0, 0.11)", "band_gap_with_spin_orbit_eV": 3.35, "gap_type_with_spin_orbit": "indirect, but nearly direct", "least_direct_gap_with_spin_orbit_eV": 3.37}, "ground_state": {"method": "r²SCAN+rVV10", "program": "dft", "energy_above_hull_meV_per_atom": 28, "band_gap_eV": 4.04, "band_gap_with_spin_orbit_eV": 2.86, "magnetic_order": "none"}, "run_times": {"this_property": ["HSE06 single point with band energies, 2 runs (10 atoms): 14 s (25 k-points, bands at 5 k-points) and 29 s (16 k-points, bands at 3 k-points) on 16 vCPUs (Intel Xeon).", "HSE06+SOC single point with band energies (10 atoms, 16 k-points, bands at 3 k-points): 3.0 min on 16 vCPUs (Intel Xeon).", "Together these used 60 vCPU-minutes."]}}